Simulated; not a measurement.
{"formula": "SrAg2S2", "space_group": "I4_1/amd", "property": "elastic stiffness", "method": {"name": "r²SCAN, from the stresses under strains of about 1% with the atoms relaxed, at 0 K", "program": "dft", "known_error": "In our tests of r²SCAN on semiconductors and insulators without moments, the bulk modulus was typically 6% from the measured one (167 crystals), and the shear modulus 4%, mostly too high (57)."}, "notes": ["The constants are the independent ones, in Voigt's notation, with x along a and y in the plane of a and b.", "The first three moduli are a polycrystal's, as Hill's means of Reuss's and Voigt's bounds, and they give the sound speeds and the Debye temperature. The hydrostatic bulk modulus is a single crystal's, in the limit of zero pressure. The minimum conductivity is Cahill's estimate of what vibrations alone would carry in the same solid fully disordered, at high temperature, and isn't the crystal's.", "An elastically stable crystal can still have unstable vibrations.", "The remaining notes are on the crystal's structure and ground state.", "r²SCAN puts Cu's and Ag's filled d levels too high, so such a compound's gap is typically 0.6 to 1.1 eV too narrow, and can close."], "structure": {"origin_choice": 2, "cell": {"a": 6.1, "c": 12.837}, "sites": [["Ag", "8c", 0, 0, 0], ["Sr", "4b", 0, 0.25, 0.375], ["S", "8e", 0, 0.25, 0.1432]], "relaxed_in": "r²SCAN", "starting_structure": "a calculated one, made by putting other elements into a structure from the Materials Project or the Crystallography Open Database and relaxing it with the learned potential PET-OMat"}, "values": {"bulk_modulus_GPa": 43.4, "shear_modulus_GPa": 17.6, "young_modulus_GPa": 46.4, "poisson_ratio": 0.32, "elastically_stable": true, "elastic_constants_GPa": {"C11": 67.3, "C12": 15.8, "C13": 32.3, "C33": 120, "C44": 13.1, "C66": 11.6}, "density_g_per_cm3": 5.11, "hydrostatic_bulk_modulus_GPa": 40.7, "bulk_modulus_bounds_GPa": [40.7, 46.2], "shear_modulus_bounds_GPa": [15.9, 19.2], "universal_anisotropy_index": 1.1, "bulk_over_shear_modulus": 2.47, "young_moduli_along_x_y_z_GPa": [57.7, 57.7, 94.9], "linear_compressibilities_along_x_y_z_per_TPa": [11.1, 11.1, 2.35], "longitudinal_sound_speed_km_per_s": 3.62, "transverse_sound_speed_km_per_s": 1.85, "mean_sound_speed_km_per_s": 2.08, "debye_temperature_K": 215, "minimum_lattice_thermal_conductivity_W_per_m_K": 0.49}, "ground_state": {"method": "r²SCAN", "program": "dft", "energy_above_hull_meV_per_atom": 5, "magnetic_order": "none"}, "run_times": {"this_property": ["r²SCAN relaxation in a fixed cell for the elastic constants, 2 runs (10 atoms, 75 k-points, 4 steps): 10 to 11 s each on 16 vCPUs (AMD EPYC).", "r²SCAN relaxation in a fixed cell for the elastic constants, 3 runs (10 atoms, 75 k-points): from 8 s (1 step) to 20 s (3 steps) on 4 vCPUs (AMD EPYC), summing to 48 s.", "Together these used 8.8 vCPU-minutes."]}}